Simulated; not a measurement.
{"formula": "Sc3Zr2In", "space_group": "Pmc2_1", "property": "Bader charges", "method": {"name": "r²SCAN, with Bader's analysis of the density", "program": "our DFT code", "known_error": "In our tests on over 100 crystals, our DFT code's and VASP's mean charges of an element differed by 0.01 e in the median, and by about 0.3 e at most, in perchlorates, where our DFT code's match a calculation with all the electrons."}, "notes": ["Sites are numbered by element in the order of the structure's list, and are given only where an element's atoms differ by 0.05 e or more.", "A Bader charge is not an oxidation state: in a salt it's usually smaller, and in an alloy it also counts how the atoms share the space.", "Our own script averages the atoms' charges, and gives any maximum of the density on a bond between two like atoms of a non-metal or metalloid to those atoms.", "Electrons between the atoms, as in an electride, count as an atom's unless the density has a maximum there."], "caution": "The crystal's structure or ground state is in some doubt; see the notes after the results.", "values": {"mean_charges_e": {"Sc": 1.12, "Zr": -0.76, "In": -1.83}, "charges_of_unlike_sites_e": {"Sc1": 1.18, "Sc2": 1.06, "Sc3": 1.11, "Zr1": -1.13, "Zr2": -0.39}, "mean_basin_volumes_Å3": {"Sc": 14.8, "Zr": 31.0, "In": 34.6}}, "structure": {"cell": {"a": 4.98, "b": 9.625, "c": 5.879}, "sites": [["Sc", "2a", 0, 0.074, 0], ["Sc", "2a", 0, 0.2562, 0.4375], ["Sc", "2b", 0.5, 0.4168, 0.2521], ["Zr", "2a", 0, 0.4217, 0.9417], ["Zr", "2b", 0.5, 0.2477, 0.783], ["In", "2b", 0.5, 0.086, 0.3072]], "relaxed_in": "r²SCAN", "starting_structure": "a calculated one from the Alexandria database"}, "ground_state": {"method": "r²SCAN", "program": "our DFT code", "energy_above_hull_meV_per_atom": 106, "magnetic_order": "antiferromagnetic", "kind_of_order_is_decided_in_this_method": false}, "notes_on_the_results": {"notes": ["The remaining notes are on the crystal's structure and ground state.", "The magnetic order is undecided, since the lowest states are too close to rank with confidence. DFT often gives a metal weak moments that the real one lacks, so this one's may not be real."]}, "run_times": {"this_property": ["Our DFT code, r²SCAN single point with Bader charges (24 atoms, 168 k-points, spin-polarised): 4.5 min on 16 vCPUs (AMD EPYC)."]}}